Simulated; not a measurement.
{"formula": "La3PtGa5O14", "space_group": "P321", "property": "Seebeck coefficient against doping and temperature", "of": {"carriers": "holes"}, "method": {"name": "Boltzmann equation at a constant relaxation time, on r²SCAN's bands with spin–orbit coupling", "program": "The DFT code and BoltzTraP2 26.3.1", "known_error": "In our only tests with gaps over 1 eV in r²SCAN, on three oxides and TiCoSb, whose gaps reach 2.2 eV, it fell short of all 14 measured coefficients, typically by a third."}, "notes": ["BoltzTraP2 interpolated the bands from 116 k-points that symmetry leaves distinct, and misses further points near the edges by about 2 meV.", "Each mass is that of one parabolic band with as many holes and the same conductivity or Seebeck coefficient.", "While one sign of carrier conducts, the coefficient depends on how the relaxation time changes with energy, and not on its length. The second set of values has scattering in proportion to the density of states, which in doped crystals missed measurements by more, nearly always falling short, and sometimes had the wrong sign.", "The highest power factor is sought among the dopings of 10¹⁷ to 10²¹ per cm³ that give the coefficient the carriers' own sign, and leave the Fermi level within 0.5 eV of the gap.", "Doping only moves the Fermi level in the static crystal's bands, which is crude at 10²¹ per cm³. Phonon drag and polarons are left out, and whether the crystal can be so doped or so heated isn't calculated.", "The remaining notes are on the crystal's structure and ground state.", "In our tests on compounds of Rh, Ir, Pd, Pt or Au with oxygen or a halogen, the gap in r²SCAN was typically 30 to 50% narrower than HSE06's, which may itself be too wide.", "With spin–orbit coupling a gap in r²SCAN is usually too narrow, so it needn't be nearer the real one than the gap without."], "caution": "Some of these results are doubtful; see the notes after them.", "structure": {"cell": {"a": 8.234, "c": 5.187}, "sites": [["La", "3e", 0.422, 0, 0], ["Pt", "1a", 0, 0, 0], ["Ga", "2d", "1/3", "2/3", 0.4696], ["Ga", "3f", 0.7567, 0, 0.5], ["O", "2d", "1/3", "2/3", 0.8179], ["O", "6g", 0.0833, 0.2217, 0.7605], ["O", "6g", 0.1472, 0.6893, 0.3044]], "relaxed_in": "r²SCAN", "starting_structure": "a guess, made by putting other elements into another crystal's structure, and relaxing or resizing it with learned potentials"}, "values": {"net_doping_per_cm3": [1e+18, 1e+19, 1e+20, 1e+21], "seebeck_coefficient_microvolt_per_K": {"300 K": [741, 542, 343, 138], "600 K": [755, 557, 357, 148], "900 K": [765, 567, 367, 160]}, "seebeck_coefficient_with_scattering_by_density_of_states_microvolt_per_K": {"300 K": [712, 514, 316, 120], "600 K": [746, 547, 348, 142], "900 K": [770, 573, 375, 173]}, "seebeck_coefficient_by_axis_microvolt_per_K": {"a": {"300 K": [687, 489, 290, 93], "600 K": [728, 529, 330, 123], "900 K": [744, 546, 347, 139]}, "c": {"300 K": [748, 549, 350, 143], "600 K": [758, 559, 360, 150], "900 K": [767, 568, 369, 161]}}, "conductivity_over_relaxation_time_1e18_per_ohm_m_s": {"300 K": [0.0026, 0.025, 0.25, 2.2], "600 K": [0.0016, 0.016, 0.15, 1.3], "900 K": [0.0011, 0.011, 0.11, 0.95]}, "conductivity_over_relaxation_time_by_axis_1e18_per_ohm_m_s": {"a": {"300 K": [0.00044, 0.0044, 0.042, 0.28], "600 K": [0.0002, 0.002, 0.019, 0.15], "900 K": [0.00012, 0.0012, 0.012, 0.1]}, "c": {"300 K": [0.0068, 0.068, 0.67, 6.2], "600 K": [0.0043, 0.043, 0.43, 3.7], "900 K": [0.0031, 0.031, 0.3, 2.7]}}, "fermi_level_below_the_valence_band_top_eV": {"300 K": [-0.17, -0.11, -0.05, 0.02], "600 K": [-0.39, -0.27, -0.15, -0.02], "900 K": [-0.61, -0.44, -0.26, -0.06]}, "conductivity_mass_in_electron_masses": {"300 K": [11, 11, 11, 13], "600 K": [18, 18, 18, 21], "900 K": [25, 25, 26, 30]}, "seebeck_mass_in_electron_masses": {"300 K": [6.8, 6.8, 6.7, 5.5], "600 K": [3.8, 3.8, 3.7, 3.0], "900 K": [2.7, 2.7, 2.7, 2.2]}, "highest_power_factor_over_relaxation_time_1e10_W_per_m_K2_s": {"300 K": 4.9, "600 K": 3.4, "900 K": 2.6}, "doping_at_that_power_factor_per_cm3": {"300 K": 6e+20, "600 K": 5e+20, "900 K": 6e+20}, "seebeck_coefficient_at_that_power_factor_microvolt_per_K": {"300 K": 192, "600 K": 207, "900 K": 207}, "gap_of_these_bands_eV": 2.68}, "ground_state": {"method": "r²SCAN", "program": "dft", "energy_above_hull_meV_per_atom": 0, "magnetic_order": "none"}, "notes_on_the_results": {"notes": ["The holes are so heavy that they may hop rather than move in bands, which the calculation assumes.", "The bands have a gap of 2.68 eV, against a gap of 2.81 eV without spin–orbit coupling. r²SCAN puts empty f bands too low and filled ones too high, so these results would be unreliable if the narrow f bands of La lay near a band edge, which this calculation doesn't tell.", "Within 0.3 eV of their top, the valence bands have maxima at Γ (one valley) and at H (one valley, 0.05 eV lower). Valleys with a barrier of under 15 meV between them count as one.", "The values without an axis are for grains of all orientations side by side. It can conduct under 5% as well in the plane of a and b as it does at best, so the coefficient there is of little use."]}, "run_times": {"this_property": ["r²SCAN+SOC single point with band energies, 2 runs (23 atoms, 36 k-points): 32 s (bands at 26 k-points) and 1.8 min (bands at 130 k-points) on 16 vCPUs (AMD EPYC).", "BoltzTraP2, band interpolation and Boltzmann transport (23 atoms, 12 bands, 116 irreducible k-points): 4 s on 4 vCPUs (AMD EPYC).", "BoltzTraP2, band interpolation and search for valleys (23 atoms, 12 bands, 116 irreducible k-points): 2 s on 4 vCPUs (AMD EPYC).", "Together these used 37 vCPU-minutes."]}}